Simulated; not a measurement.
{"formula": "PbSe2", "space_group": "Pa-3", "property": "electronic permittivity and Born charges", "method": {"name": "HSE06 perturbation theory, with the ions held, on the structure from r²SCAN+rVV10", "program": "dft", "known_error": "In our tests of HSE06 on 19 crystals without moments, the electronic permittivity was typically 2% from the measured one, and at worst 35% too low."}, "notes": ["The indices and the reflectance, at normal incidence, hold well below the gap and above the vibrations, and the polarisability is by Clausius and Mossotti's relation.", "Tensors have x along a and y in the plane of a and b, and a Born tensor is that of the atom at its site's listed position, with a row for each direction of the field.", "The structure's stability wasn't tested in HSE06.", "The remaining notes are on the crystal's structure and ground state.", "The ground state's two gaps alone don't show whether spin–orbit coupling has inverted the bands.", "Without spin–orbit coupling, the gap in r²SCAN+rVV10 of a compound of Pb, Bi or Po can be far wider than the real one, as it is in PbTe and Bi₂Te₃.", "With spin–orbit coupling a gap in r²SCAN+rVV10 is usually too narrow, unless the bands are inverted, so it needn't be nearer the real one than the gap without."], "caution": "Some of these results are doubtful; see the notes after them.", "values": {"electronic_permittivity": 9.95, "refractive_index": 3.15, "principal_refractive_indices": [3.155, 3.155, 3.155], "birefringence": 0.0, "reflectance_below_the_gap": 0.269, "electronic_polarisability_Å3_per_formula_unit": 16.5, "electronic_permittivity_tensor": [[9.95, 0, 0], [0, 9.95, 0], [0, 0, 9.95]], "born_charges_e": [{"site": "Pb", "mean": 3.78, "tensor": [[3.78, -0.16, -0.32], [-0.32, 3.78, -0.16], [-0.16, -0.32, 3.78]]}, {"site": "Se", "mean": -1.89, "tensor": [[-1.89, 0.68, 0.6], [0.6, -1.89, 0.68], [0.68, 0.6, -1.89]]}]}, "structure": {"cell": {"a": 7.179}, "sites": [["Pb", "4a", 0, 0, 0], ["Se", "8c", 0.4048, 0.4048, 0.4048]], "relaxed_in": "r²SCAN+rVV10", "starting_structure": "a calculated one from the Open Quantum Materials Database"}, "ground_state": {"method": "r²SCAN+rVV10", "program": "dft", "energy_above_hull_meV_per_atom": 67, "magnetic_order": "none"}, "notes_on_the_results": {"notes": ["The DFT code puts the error of ε∞ from its k-points at 0.29, or 2.9% of its mean, which is within the 5% that we allow.", "Where the gap without exact exchange is narrow or closed, as it is here, HSE06's electronic permittivity can be far off. In our test on PbS, as HSE06 relaxed it, it was 24% too low.", "Spin–orbit coupling more than halves the gap in r²SCAN+rVV10, so these values, which leave it out, may be far off.", "The remaining notes are on the crystal's structure and ground state.", "Another structure of this formula, one from the Materials Project in space group I4/mcm, lies 37 meV per atom below the crystal."]}, "run_times": {"this_property": ["HSE06 single point (12 atoms, 3×3×3 k-mesh): 19 s on 16 vCPUs (AMD EPYC).", "HSE06 DFPT permittivity and Born charges with their ground state (12 atoms, 3×3×3 k-mesh, 8×8×8 k-mesh for the field's response in a reduced basis, 2×2×2 k-mesh for the exact exchange in that response): 12 min on 32 vCPUs (AMD EPYC).", "Together these used 6.7 vCPU-hours."]}}